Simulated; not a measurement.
{"material": "Ti₄P₃ on GaSb(110)", "family": "metallic compounds on III–V and II–VI semiconductors", "design": {"semiconductor": "GaSb", "face": "(110)", "contact": "Ti4P3"}, "name": "Ti₄P₃ on GaSb(110)", "semiconductor": "GaSb", "semiconductor_face": "(110)", "contact": "Ti4P3", "contact_structure": "relaxed from COD 1539452", "contact_space_group": "I-43d", "spin": "none, so any magnetic order is left out", "terminating_element": null, "segregated_element": null, "method": "Periodic cells of alternating semiconductor and contact, each with two interfaces and its own orientation of the contact, which takes the strain. The learned potential PET-MAD chose each cell's endings and arrangement. Our DFT code then relaxed all but the semiconductor's middle in r²SCAN (PAW, 480 eV). A barrier joins r²SCAN's Fermi level to the bulk's HSE06 band edges through the electrostatic potential in that middle, with spin–orbit coupling in the valence edge. It and the interface energy are means of the cell's two interfaces. The interface energy is against the bulk semiconductor and the strained contact, whose strain energy is the learned potential's, at the chemical potentials given, which are in the middle of any range that is left free, and against the pure element for any added atoms. That with no reservoir has each cell at the potentials that favour it least, of those that the two crystals allow. A relaxation has settled once its forces are under 0.12 eV/Å and the next step promises under 0.03 eV, or once they are under 0.35 eV/Å and two steps have gained under 0.03 eV.", "check_against_measurements": {"summary": "This method failed its comparison with measurements on such contacts. Against 47 published barriers of cleanly laid contacts on III–V crystals, nearly all pure metals and two on an antimony-covered face, it was 0.30 eV off (root mean square), and 0.19 eV too low on average. The difference between two contacts on one crystal was 0.22 eV off, which is worse than the 0.17 eV of predicting none, though the difference between two semiconductors under one metal did beat that. These compounds, the ordered alloys and interface energies are unchecked. So these values are this method's, and aren't known to be a real contact's.", "properties": {}}, "notes": ["every interface is clean and at 0 K; the search lets the outer 3 to 4 Å of each crystal mix, which for a reactive metal can take up most or all of the contact, as that may be only 11 Å thick", "the search is short and can miss the lowest arrangement, and the barriers have no image lowering or band bending", "the k-mesh is shifted to leave out the zone's centre, so states at a band's very edge aren't sampled; a negative barrier means that the Fermi level lies in the band, and its size is rough", "VASP supplied the band edges' small steps from the k-mesh to the true extrema, and the spin–orbit shift"], "electron_barrier_eV": 0.42, "hole_barrier_eV": 0.11, "hse06_band_gap_eV": 0.54, "interface_energy_J_per_m2": 1.06, "interface_energy_with_no_reservoir_J_per_m2": 1.46, "values_are": "means over the cells", "cells_without_a_result": 0, "barrier_standard_error_eV": 0.1, "barrier_standard_error_is": "from the 0.14 eV by which such a contact's cells usually scatter", "chemical_potentials_against_the_elements_eV": {"Ga": -0.23, "Sb": -0.23, "Ti": -1.1, "P": -1.47}, "cells": [{"contact_face": "(110)", "contact_strains_percent": [1.3, 1.3], "area_angstrom2": 79.8, "formula": "Ga36P28Sb39Ti40", "electron_barrier_eV": 0.45, "hole_barrier_eV": 0.09, "interface_energy_J_per_m2": 1.0, "rough_electron_barriers_at_the_semiconductors_upper_and_lower_faces_from_the_field_in_its_middle_eV": [0.51, 0.39], "k_mesh": [4, 4, 1], "largest_force_eV_per_angstrom": 0.096, "relaxation_settled": true, "thickest_mixed_layer_angstrom": 0.2, "contact_atoms": 68, "contact_atoms_over_3.6_angstrom_from_the_semiconductors": 46, "structure_from_the_learned_potential": {"lattice_angstrom": [[4.336, 6.132, 0.0], [-8.672, 6.132, 0.0], [-5.476, 0.066, 40.165]], "species": ["Ti", "Ti", "P", "Ti", "Ti", "P", "P", "P", "Ti", "P", "Ti", "P", "Ti", "Ti", "Ti", "Ti", "P", "Ti", "P", "Ti", "Ga", "Ti", "Sb", "Sb", "Sb", "Sb", "Sb", "Ga", "Sb", "Ga", "Ga", "Ga", "Sb", "Ga", "Ga", "Sb", "Sb", "Sb", "Sb", "Ga", "Sb", "Ga", "Ga", "Sb", "Sb", "Sb", "Ga", "Ga", "Ga", "Sb", "Sb", "Sb", "Ga", "Ga", "Ga", "Sb", "Sb", "Sb", "Ga", "Ga", "Ga", "Sb", "Sb", "Sb", "Ga", "Ga", "Ga", "Sb", "Sb", "Sb", "Ga", "Ga", "Ga", "Sb", "Sb", "Sb", "Ga", "Ga", "Ga", "Sb", "Sb", "Ga", "Sb", "Ga", "Ga", "Ga", "Ga", "Sb", "Ga", "Sb", "Sb", "Sb", "Sb", "Ga", "Sb", "Ga", "Ti", "P", "P", "Ti", "Ti", "Ti", "Ti", "P", "P", "Ti", "Ti", "P", "P", "P", "Ti", "Ti", "P", "Ti", "Ti", "Ti", "Ti", "P", "P", "Ti", "Ti", "P", "P", "Ti", "Ti", "P", "P", "Ti", "Ti", "Ti", "Ti", "P", "P", "Ti", "Ti", "P", "P", "Ti", "Ti", "P", "P", "Ti", "Ti"], "cartesian_positions_angstrom": [[-3.428, 9.014, -18.547], [-1.201, 2.914, -18.457], [-6.374, 4.837, -17.909], [-5.596, 7.21, -17.881], [0.972, 7.214, -17.822], [0.134, 4.888, -17.783], [-5.326, 9.904, -17.178], [-3.141, 3.75, -17.17], [-1.24, 8.727, -16.753], [-3.175, 7.174, -16.634], [0.994, 2.699, -16.594], [-0.903, 1.101, -16.438], [-3.493, 11.398, -16.038], [-4.678, 5.317, -16.041], [-1.431, 5.397, -15.992], [1.949, 5.384, -15.877], [0.136, 7.171, -15.368], [-4.523, 8.615, -15.34], [-6.35, 7.075, -15.312], [-2.404, 2.612, -15.116], [-2.025, 9.643, -14.284], [0.099, 1.218, -14.089], [0.045, 4.019, -14.068], [-4.879, 10.731, -13.663], [-3.84, 4.516, -13.611], [-2.181, 1.596, -12.198], [-2.083, 7.84, -12.118], [0.032, 6.059, -12.088], [-6.501, 7.728, -12.057], [-4.26, 6.309, -11.745], [-0.002, 0.054, -11.584], [-2.166, 3.07, -9.905], [-0.025, 4.634, -9.814], [-2.101, 9.226, -9.824], [2.089, 3.037, -9.812], [-4.294, 4.662, -9.681], [-4.357, 10.648, -9.616], [-2.171, 1.564, -7.66], [-2.145, 7.694, -7.622], [0.008, 6.135, -7.604], [-6.515, 7.673, -7.6], [4.321, 6.158, -7.545], [-4.319, 6.177, -7.537], [-4.336, 4.599, -5.42], [-4.336, 10.731, -5.42], [0.0, 4.599, -5.42], [-2.168, 9.198, -5.42], [-6.504, 9.198, -5.42], [-2.168, 3.066, -5.42], [-2.168, 7.665, -3.252], [-6.504, 7.665, -3.252], [-2.168, 1.533, -3.252], [-4.336, 6.132, -3.252], [-4.336, 12.264, -3.252], [0.0, 6.132, -3.252], [-4.336, 4.599, -1.084], [-4.336, 10.731, -1.084], [0.0, 4.599, -1.084], [-2.168, 9.198, -1.084], [-6.504, 9.198, -1.084], [-2.168, 3.066, -1.084], [-2.168, 7.665, 1.084], [-6.504, 7.665, 1.084], [-2.168, 1.533, 1.084], [-4.336, 6.132, 1.084], [4.336, 6.132, 1.084], [0.0, 6.132, 1.084], [-4.336, 4.599, 3.252], [-4.336, 10.731, 3.252], [0.0, 4.599, 3.252], [-2.168, 9.198, 3.252], [-6.504, 9.198, 3.252], [-2.168, 3.066, 3.252], [-2.168, 7.665, 5.42], [-6.504, 7.665, 5.42], [-2.168, 1.533, 5.42], [-4.336, 6.132, 5.42], [4.336, 6.132, 5.42], [0.0, 6.132, 5.42], [-4.35, 4.538, 7.508], [0.057, 4.595, 7.54], [-2.213, 9.205, 7.567], [-4.388, 10.719, 7.61], [-2.119, 3.065, 7.643], [-6.518, 9.099, 7.732], [-4.482, 6.15, 9.555], [0.149, 6.263, 9.583], [-2.202, 7.511, 9.592], [-4.315, 12.21, 9.825], [-2.069, 1.697, 9.947], [-6.541, 7.703, 10.09], [0.458, 4.58, 11.57], [-4.6, 4.579, 11.645], [-2.15, 8.916, 11.781], [-4.492, 10.255, 11.88], [-2.124, 3.374, 12.228], [-6.784, 8.788, 13.014], [0.102, 1.098, 13.282], [-2.02, 7.163, 13.356], [-6.821, 5.388, 13.808], [2.824, 5.5, 13.888], [-0.368, 5.426, 13.966], [-3.614, 5.409, 13.998], [-5.376, 7.272, 14.423], [1.08, 7.337, 14.486], [-3.454, 8.835, 14.523], [-1.26, 2.638, 14.672], [-1.045, 9.937, 15.064], [1.148, 3.831, 15.07], [-4.267, 11.063, 15.683], [-7.753, 7.257, 15.754], [-1.271, 7.335, 15.774], [-2.088, 4.917, 15.805], [-5.61, 9.095, 16.388], [-3.492, 2.954, 16.457], [1.979, 6.032, 16.454], [-4.566, 6.028, 16.466], [-3.235, 8.044, 17.045], [-1.029, 1.894, 17.09], [-2.376, 10.371, 17.154], [-0.163, 4.227, 17.17], [0.058, 6.909, 17.776], [-6.456, 6.873, 17.77], [-2.362, 5.777, 18.342], [-4.511, 11.876, 18.325], [2.228, 4.19, 18.368], [-4.281, 4.212, 18.396], [-1.402, 8.446, 19.047], [0.765, 2.277, 19.025], [-4.643, 8.415, 19.031], [-2.498, 2.302, 19.06], [-3.181, 10.312, 19.699], [-1.038, 4.214, 19.684], [-5.597, 5.757, 19.755], [0.903, 5.751, 19.744], [-3.182, 6.901, 20.34], [-1.036, 0.752, 20.299], [-3.444, 4.252, 20.954], [-5.584, 10.352, 20.898], [-6.446, 8.022, 20.996], [0.019, 8.063, 21.026], [-7.782, 6.015, 21.604], [-1.284, 6.038, 21.66]]}, "structure_relaxed_in_r2scan": {"lattice_angstrom": [[4.336, 6.132, 0.0], [-8.672, 6.132, 0.0], [-5.469, 0.102, 40.152]], "species": ["Ti", "Ti", "P", "Ti", "Ti", "P", "P", "P", "Ti", "P", "Ti", "P", "Ti", "Ti", "Ti", "Ti", "P", "Ti", "P", "Ti", "Ga", "Ti", "Sb", "Sb", "Sb", "Sb", "Sb", "Ga", "Sb", "Ga", "Ga", "Ga", "Sb", "Ga", "Ga", "Sb", "Sb", "Sb", "Sb", "Ga", "Sb", "Ga", "Ga", "Sb", "Sb", "Sb", "Ga", "Ga", "Ga", "Sb", "Sb", "Sb", "Ga", "Ga", "Ga", "Sb", "Sb", "Sb", "Ga", "Ga", "Ga", "Sb", "Sb", "Sb", "Ga", "Ga", "Ga", "Sb", "Sb", "Sb", "Ga", "Ga", "Ga", "Sb", "Sb", "Sb", "Ga", "Ga", "Ga", "Sb", "Sb", "Ga", "Sb", "Ga", "Ga", "Ga", "Ga", "Sb", "Ga", "Sb", "Sb", "Sb", "Sb", "Ga", "Sb", "Ga", "Ti", "P", "P", "Ti", "Ti", "Ti", "Ti", "P", "P", "Ti", "Ti", "P", "P", "P", "Ti", "Ti", "P", "Ti", "Ti", "Ti", "Ti", "P", "P", "Ti", "Ti", "P", "P", "Ti", "Ti", "P", "P", "Ti", "Ti", "Ti", "Ti", "P", "P", "Ti", "Ti", "P", "P", "Ti", "Ti", "P", "P", "Ti", "Ti"], "cartesian_positions_angstrom": [[-3.42, 8.994, -18.555], [-1.21, 2.9, -18.488], [-6.402, 4.817, -17.907], [-5.612, 7.207, -17.868], [0.975, 7.224, -17.815], [0.112, 4.877, -17.803], [-5.328, 9.896, -17.156], [-3.145, 3.732, -17.179], [-1.26, 8.669, -16.782], [-3.195, 7.14, -16.631], [0.998, 2.658, -16.581], [-0.916, 1.097, -16.448], [-3.468, 11.417, -16.013], [-4.686, 5.285, -16.032], [-1.442, 5.388, -16.001], [1.949, 5.383, -15.877], [0.125, 7.153, -15.355], [-4.467, 8.609, -15.327], [-6.333, 7.081, -15.251], [-2.425, 2.604, -15.085], [-1.922, 9.594, -14.286], [0.108, 1.194, -14.111], [0.055, 4.013, -14.061], [-4.939, 10.745, -13.673], [-3.776, 4.578, -13.591], [-2.21, 1.593, -12.215], [-2.055, 7.849, -12.095], [0.043, 6.015, -12.084], [-6.53, 7.754, -12.06], [-4.272, 6.368, -11.736], [-0.02, 0.089, -11.578], [-2.181, 3.053, -9.906], [-0.032, 4.623, -9.797], [-2.09, 9.249, -9.818], [2.092, 3.035, -9.795], [-4.286, 4.687, -9.689], [-4.361, 10.653, -9.63], [-2.177, 1.564, -7.657], [-2.144, 7.702, -7.62], [0.001, 6.129, -7.599], [-6.516, 7.668, -7.593], [4.317, 6.152, -7.545], [-4.317, 6.177, -7.53], [-4.336, 4.599, -5.42], [-4.336, 10.731, -5.42], [0.0, 4.599, -5.42], [-2.168, 9.198, -5.42], [-6.504, 9.198, -5.42], [-2.168, 3.066, -5.42], [-2.168, 7.665, -3.252], [-6.504, 7.665, -3.252], [-2.168, 1.533, -3.252], [-4.336, 6.132, -3.252], [-4.336, 12.264, -3.252], [0.0, 6.132, -3.252], [-4.336, 4.599, -1.084], [-4.336, 10.731, -1.084], [0.0, 4.599, -1.084], [-2.168, 9.198, -1.084], [-6.504, 9.198, -1.084], [-2.168, 3.066, -1.084], [-2.168, 7.665, 1.084], [-6.504, 7.665, 1.084], [-2.168, 1.533, 1.084], [-4.336, 6.132, 1.084], [4.336, 6.132, 1.084], [0.0, 6.132, 1.084], [-4.336, 4.599, 3.252], [-4.336, 10.731, 3.252], [0.0, 4.599, 3.252], [-2.168, 9.198, 3.252], [-6.504, 9.198, 3.252], [-2.168, 3.066, 3.252], [-2.168, 7.665, 5.42], [-6.504, 7.665, 5.42], [-2.168, 1.533, 5.42], [-4.336, 6.132, 5.42], [4.336, 6.132, 5.42], [0.0, 6.132, 5.42], [-4.348, 4.54, 7.508], [0.065, 4.598, 7.536], [-2.21, 9.206, 7.555], [-4.384, 10.722, 7.612], [-2.113, 3.073, 7.632], [-6.515, 9.093, 7.72], [-4.483, 6.146, 9.557], [0.14, 6.26, 9.585], [-2.205, 7.507, 9.575], [-4.292, 12.204, 9.843], [-2.067, 1.688, 9.932], [-6.535, 7.715, 10.082], [0.474, 4.582, 11.58], [-4.574, 4.557, 11.636], [-2.128, 8.903, 11.767], [-4.484, 10.23, 11.889], [-2.127, 3.28, 12.225], [-6.743, 8.78, 13.011], [0.114, 1.116, 13.28], [-2.014, 7.15, 13.324], [-6.831, 5.397, 13.837], [2.844, 5.531, 13.884], [-0.345, 5.462, 13.975], [-3.642, 5.451, 13.995], [-5.388, 7.276, 14.443], [1.08, 7.357, 14.478], [-3.468, 8.834, 14.514], [-1.28, 2.628, 14.666], [-1.06, 9.938, 15.054], [1.17, 3.849, 15.069], [-4.286, 11.075, 15.714], [-7.749, 7.278, 15.767], [-1.289, 7.364, 15.779], [-2.095, 4.923, 15.787], [-5.607, 9.087, 16.413], [-3.483, 2.971, 16.449], [1.98, 6.034, 16.428], [-4.586, 6.041, 16.467], [-3.24, 8.035, 17.053], [-1.029, 1.899, 17.092], [-2.375, 10.366, 17.148], [-0.181, 4.24, 17.157], [0.057, 6.902, 17.752], [-6.455, 6.875, 17.771], [-2.365, 5.768, 18.331], [-4.528, 11.882, 18.313], [2.224, 4.196, 18.372], [-4.288, 4.208, 18.402], [-1.388, 8.425, 19.034], [0.774, 2.28, 19.014], [-4.631, 8.42, 19.029], [-2.491, 2.301, 19.053], [-3.186, 10.325, 19.674], [-1.048, 4.214, 19.682], [-5.598, 5.756, 19.782], [0.88, 5.755, 19.735], [-3.188, 6.91, 20.332], [-1.034, 0.762, 20.308], [-3.45, 4.234, 20.956], [-5.614, 10.362, 20.894], [-6.452, 8.024, 20.973], [0.021, 8.052, 20.998], [-7.79, 6.01, 21.599], [-1.296, 6.054, 21.641]]}}, {"contact_face": "(110)", "contact_strains_percent": [1.3, 1.3], "area_angstrom2": 79.8, "formula": "Ga35P28Sb36Ti41", "electron_barrier_eV": 0.4, "hole_barrier_eV": 0.14, "interface_energy_J_per_m2": 1.12, "k_mesh": [4, 4, 1], "largest_force_eV_per_angstrom": 0.108, "relaxation_settled": true, "thickest_mixed_layer_angstrom": 0.3, "contact_atoms": 69, "contact_atoms_over_3.6_angstrom_from_the_semiconductors": 46, "structure_from_the_learned_potential": {"lattice_angstrom": [[4.336, 6.132, 0.0], [-8.672, 6.132, 0.0], [1.657, 3.626, 38.592]], "species": ["Ti", "Ti", "P", "Ti", "P", "Ti", "P", "P", "Ti", "P", "Ti", "P", "Ti", "Ti", "Ti", "Ti", "Ti", "P", "P", "Ti", "Ga", "Ga", "Sb", "Ti", "Sb", "Sb", "Sb", "Sb", "Sb", "Ga", "Ga", "Ga", "Ga", "Ga", "Sb", "Ga", "Sb", "Sb", "Sb", "Sb", "Sb", "Ga", "Ga", "Ga", "Sb", "Sb", "Sb", "Ga", "Ga", "Ga", "Sb", "Sb", "Sb", "Ga", "Ga", "Ga", "Sb", "Sb", "Sb", "Ga", "Ga", "Ga", "Sb", "Sb", "Sb", "Ga", "Ga", "Ga", "Sb", "Sb", "Sb", "Ga", "Ga", "Ga", "Sb", "Ga", "Sb", "Ga", "Ga", "Sb", "Ga", "Sb", "Sb", "Ga", "Ga", "Sb", "Ga", "Sb", "Sb", "Ga", "Sb", "Ga", "Ti", "P", "Ti", "P", "Ti", "Ti", "Ti", "Ti", "P", "Ti", "P", "Ti", "P", "P", "Ti", "P", "Ti", "P", "Ti", "Ti", "Ti", "Ti", "P", "P", "Ti", "Ti", "P", "P", "Ti", "Ti", "P", "P", "Ti", "Ti", "Ti", "Ti", "P", "P", "Ti", "Ti", "P", "P", "Ti", "Ti", "P", "P", "Ti", "Ti"], "cartesian_positions_angstrom": [[1.274, 2.924, -16.694], [-0.928, 9.085, -16.608], [-0.132, 0.979, -16.02], [-5.222, 10.889, -16.007], [-2.298, 7.125, -15.958], [-3.092, 4.794, -15.943], [-3.335, 2.077, -15.298], [-5.482, 8.198, -15.322], [-0.928, 3.206, -14.83], [1.021, 4.768, -14.909], [-3.097, 9.332, -14.726], [-5.541, 4.809, -14.556], [-7.306, 6.672, -14.196], [2.447, 6.594, -14.031], [-0.776, 6.649, -14.172], [-4.035, 6.663, -13.975], [-6.333, 9.499, -13.525], [-2.257, 4.87, -13.473], [-4.459, 11.016, -13.406], [-4.032, 3.302, -13.355], [0.101, 2.23, -12.528], [0.341, 4.994, -12.367], [-2.089, 8.115, -12.244], [-6.529, 4.757, -12.164], [2.017, 7.671, -11.618], [-6.082, 7.425, -11.661], [-4.3, 10.912, -9.958], [-4.379, 4.661, -9.984], [-0.014, 4.579, -9.716], [-2.218, 9.252, -9.681], [-6.411, 9.282, -9.661], [-2.252, 3.149, -9.537], [-4.372, 6.067, -7.679], [-4.273, 12.231, -7.644], [-2.203, 7.63, -7.603], [-0.002, 6.154, -7.58], [-6.469, 7.667, -7.561], [2.188, 7.618, -7.51], [-4.336, 4.599, -5.42], [-4.336, 10.731, -5.42], [0.0, 4.599, -5.42], [-2.168, 9.198, -5.42], [-6.504, 9.198, -5.42], [-2.168, 3.066, -5.42], [-2.168, 7.665, -3.252], [-6.504, 7.665, -3.252], [-2.168, 1.533, -3.252], [-4.336, 6.132, -3.252], [-4.336, 12.264, -3.252], [0.0, 6.132, -3.252], [-4.336, 4.599, -1.084], [-4.336, 10.731, -1.084], [0.0, 4.599, -1.084], [-2.168, 9.198, -1.084], [-6.504, 9.198, -1.084], [-2.168, 3.066, -1.084], [-2.168, 7.665, 1.084], [-6.504, 7.665, 1.084], [-2.168, 1.533, 1.084], [-4.336, 6.132, 1.084], [4.336, 6.132, 1.084], [0.0, 6.132, 1.084], [-4.336, 4.599, 3.252], [-4.336, 10.731, 3.252], [0.0, 4.599, 3.252], [-2.168, 9.198, 3.252], [-6.504, 9.198, 3.252], [-2.168, 3.066, 3.252], [-2.168, 7.665, 5.42], [-6.504, 7.665, 5.42], [-2.168, 1.533, 5.42], [-4.336, 6.132, 5.42], [4.336, 6.132, 5.42], [0.0, 6.132, 5.42], [-4.391, 4.506, 7.512], [-2.131, 3.127, 7.525], [0.069, 4.594, 7.57], [-2.244, 9.166, 7.606], [-6.445, 9.161, 7.654], [-4.339, 10.802, 7.685], [-4.643, 6.056, 9.606], [-2.321, 7.401, 9.645], [-2.143, 1.659, 9.703], [0.052, 6.138, 9.747], [-8.533, 6.355, 9.807], [-6.429, 7.911, 10.009], [-2.277, 3.553, 11.561], [1.028, 4.669, 11.816], [-4.959, 4.438, 11.809], [-1.97, 8.191, 12.108], [-3.969, 11.815, 12.416], [-1.495, 5.692, 12.568], [-5.765, 6.835, 13.431], [-3.996, 8.451, 13.472], [0.772, 6.924, 13.584], [-1.729, 2.302, 13.605], [-5.664, 10.278, 14.107], [-2.395, 10.238, 14.117], [-3.416, 4.168, 14.162], [-0.184, 4.09, 14.28], [-7.083, 8.378, 14.771], [-2.48, 6.833, 14.796], [-0.564, 8.43, 14.846], [-0.342, 0.698, 14.852], [-4.932, 5.71, 15.368], [1.581, 5.682, 15.426], [-4.682, 8.382, 16.017], [-3.877, 10.72, 16.01], [-2.513, 2.297, 16.099], [-1.71, 4.627, 16.077], [-6.844, 6.559, 16.703], [-0.337, 6.583, 16.736], [-1.453, 9.641, 16.751], [0.743, 3.482, 16.764], [-0.591, 1.476, 17.361], [-2.755, 7.622, 17.336], [2.902, 5.274, 17.458], [-3.639, 5.308, 17.442], [0.466, 8.787, 18.07], [-6.008, 8.762, 18.045], [-1.459, 3.789, 18.627], [-3.605, 9.888, 18.619], [-6.036, 5.338, 18.673], [0.483, 5.326, 18.688], [1.935, 7.249, 19.315], [-4.572, 7.238, 19.338], [-7.821, 7.226, 19.335], [-1.335, 7.261, 19.335], [3.74, 5.306, 19.97], [-2.791, 5.352, 19.986], [1.81, 3.759, 20.039], [-4.723, 3.789, 20.041], [-0.596, 2.639, 20.592], [-2.781, 8.769, 20.639], [-0.384, 5.298, 21.195], [-6.866, 5.297, 21.223], [-5.987, 7.614, 21.317], [0.467, 7.627, 21.29], [-4.67, 9.612, 21.95], [-2.555, 3.522, 21.846]]}, "structure_relaxed_in_r2scan": {"lattice_angstrom": [[4.336, 6.132, 0.0], [-8.672, 6.132, 0.0], [1.661, 3.617, 38.596]], "species": ["Ti", "Ti", "P", "Ti", "P", "Ti", "P", "P", "Ti", "P", "Ti", "P", "Ti", "Ti", "Ti", "Ti", "Ti", "P", "P", "Ti", "Ga", "Ga", "Sb", "Ti", "Sb", "Sb", "Sb", "Sb", "Sb", "Ga", "Ga", "Ga", "Ga", "Ga", "Sb", "Ga", "Sb", "Sb", "Sb", "Sb", "Sb", "Ga", "Ga", "Ga", "Sb", "Sb", "Sb", "Ga", "Ga", "Ga", "Sb", "Sb", "Sb", "Ga", "Ga", "Ga", "Sb", "Sb", "Sb", "Ga", "Ga", "Ga", "Sb", "Sb", "Sb", "Ga", "Ga", "Ga", "Sb", "Sb", "Sb", "Ga", "Ga", "Ga", "Sb", "Ga", "Sb", "Ga", "Ga", "Sb", "Ga", "Sb", "Sb", "Ga", "Ga", "Sb", "Ga", "Sb", "Sb", "Ga", "Sb", "Ga", "Ti", "P", "Ti", "P", "Ti", "Ti", "Ti", "Ti", "P", "Ti", "P", "Ti", "P", "P", "Ti", "P", "Ti", "P", "Ti", "Ti", "Ti", "Ti", "P", "P", "Ti", "Ti", "P", "P", "Ti", "Ti", "P", "P", "Ti", "Ti", "Ti", "Ti", "P", "P", "Ti", "Ti", "P", "P", "Ti", "Ti", "P", "P", "Ti", "Ti"], "cartesian_positions_angstrom": [[1.25, 2.927, -16.683], [-0.934, 9.091, -16.603], [-0.133, 0.99, -16.013], [-5.242, 10.889, -16.0], [-2.311, 7.126, -15.988], [-3.123, 4.769, -15.93], [-3.364, 2.039, -15.302], [-5.483, 8.171, -15.31], [-0.936, 3.234, -14.812], [0.999, 4.767, -14.914], [-3.13, 9.356, -14.722], [-5.541, 4.797, -14.584], [-7.333, 6.647, -14.193], [2.42, 6.593, -14.03], [-0.833, 6.627, -14.206], [-4.036, 6.647, -13.94], [-6.359, 9.512, -13.547], [-2.284, 4.852, -13.448], [-4.491, 11.018, -13.374], [-4.067, 3.267, -13.349], [0.082, 2.241, -12.511], [0.367, 5.09, -12.341], [-2.104, 8.111, -12.234], [-6.536, 4.758, -12.192], [2.062, 7.659, -11.577], [-6.089, 7.41, -11.685], [-4.288, 10.898, -9.952], [-4.389, 4.656, -9.961], [0.041, 4.615, -9.714], [-2.198, 9.242, -9.65], [-6.384, 9.266, -9.648], [-2.214, 3.204, -9.537], [-4.37, 6.055, -7.668], [-4.277, 12.222, -7.638], [-2.202, 7.61, -7.579], [0.021, 6.167, -7.568], [-6.47, 7.653, -7.554], [2.209, 7.639, -7.521], [-4.336, 4.599, -5.42], [-4.336, 10.731, -5.42], [0.0, 4.599, -5.42], [-2.168, 9.198, -5.42], [-6.504, 9.198, -5.42], [-2.168, 3.066, -5.42], [-2.168, 7.665, -3.252], [-6.504, 7.665, -3.252], [-2.168, 1.533, -3.252], [-4.336, 6.132, -3.252], [-4.336, 12.264, -3.252], [0.0, 6.132, -3.252], [-4.336, 4.599, -1.084], [-4.336, 10.731, -1.084], [0.0, 4.599, -1.084], [-2.168, 9.198, -1.084], [-6.504, 9.198, -1.084], [-2.168, 3.066, -1.084], [-2.168, 7.665, 1.084], [-6.504, 7.665, 1.084], [-2.168, 1.533, 1.084], [-4.336, 6.132, 1.084], [4.336, 6.132, 1.084], [0.0, 6.132, 1.084], [-4.336, 4.599, 3.252], [-4.336, 10.731, 3.252], [0.0, 4.599, 3.252], [-2.168, 9.198, 3.252], [-6.504, 9.198, 3.252], [-2.168, 3.066, 3.252], [-2.168, 7.665, 5.42], [-6.504, 7.665, 5.42], [-2.168, 1.533, 5.42], [-4.336, 6.132, 5.42], [4.336, 6.132, 5.42], [0.0, 6.132, 5.42], [-4.387, 4.494, 7.498], [-2.119, 3.135, 7.506], [0.095, 4.581, 7.543], [-2.253, 9.16, 7.594], [-6.421, 9.148, 7.659], [-4.336, 10.811, 7.679], [-4.623, 6.03, 9.59], [-2.289, 7.384, 9.623], [-2.128, 1.693, 9.679], [0.103, 6.172, 9.657], [-8.532, 6.371, 9.802], [-6.398, 7.903, 10.031], [-2.306, 3.542, 11.578], [0.908, 4.703, 11.801], [-4.995, 4.415, 11.826], [-2.026, 8.184, 12.081], [-4.014, 11.829, 12.412], [-1.55, 5.681, 12.623], [-5.827, 6.847, 13.425], [-4.014, 8.429, 13.444], [0.731, 6.935, 13.605], [-1.75, 2.311, 13.614], [-5.638, 10.271, 14.114], [-2.413, 10.201, 14.147], [-3.432, 4.162, 14.188], [-0.194, 4.075, 14.323], [-7.082, 8.395, 14.787], [-2.479, 6.89, 14.791], [-0.578, 8.457, 14.856], [-0.324, 0.718, 14.869], [-4.942, 5.712, 15.363], [1.576, 5.654, 15.428], [-4.663, 8.372, 16.005], [-3.84, 10.72, 16.052], [-2.512, 2.276, 16.09], [-1.694, 4.621, 16.109], [-6.834, 6.572, 16.716], [-0.356, 6.592, 16.746], [-1.478, 9.657, 16.772], [0.742, 3.475, 16.786], [-0.59, 1.476, 17.36], [-2.756, 7.623, 17.352], [2.906, 5.28, 17.47], [-3.632, 5.313, 17.449], [0.468, 8.788, 18.059], [-5.994, 8.772, 18.038], [-1.462, 3.79, 18.635], [-3.6, 9.898, 18.621], [-6.034, 5.353, 18.697], [0.485, 5.328, 18.686], [1.913, 7.248, 19.342], [-4.588, 7.248, 19.349], [-7.823, 7.238, 19.32], [-1.346, 7.255, 19.339], [3.742, 5.32, 19.982], [-2.797, 5.354, 19.984], [1.815, 3.765, 20.045], [-4.722, 3.774, 20.042], [-0.597, 2.633, 20.594], [-2.775, 8.771, 20.639], [-0.372, 5.308, 21.199], [-6.867, 5.324, 21.216], [-6.002, 7.634, 21.308], [0.458, 7.645, 21.282], [-4.664, 9.606, 21.933], [-2.526, 3.527, 21.834]]}}], "notes_on_the_results": {"notes": ["the search could add or remove atoms at the chemical potentials given, as if from a reservoir, and the interface energy includes what that gained; had the two crystals been their only source, with pure elements left over, the same cells would give 1.46 J/m², or less if those elements reacted in turn", "the calculated gap is 0.2 to 0.4 eV narrower than the measured one"]}, "run_times": ["structure search with the learned potential PET-MAD, 2 runs (140 to 143 atoms): 547 to 556 s each on 16 vCPUs (Intel Xeon).", "r²SCAN relaxation in our DFT code, 2 runs (140 to 143 atoms): 158 to 185 s each on 16 vCPUs (AMD EPYC).", "r²SCAN single point in our DFT code (143 atoms): 320 s on 60 vCPUs (AMD EPYC).", "r²SCAN single point in our DFT code (140 atoms): 117 s on 60 vCPUs (AMD EPYC)."]}